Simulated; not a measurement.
{"material": "amorphous Hf₅₄La₄₆ oxynitride with 33% N", "nominal_atomic_percent": {"Hf": 21.43, "La": 18.26, "N": 19.9, "O": 40.41}, "how_its_cells_were_made": "The learned potential PET-MAD-S 1.6 cooled 6 melts of about 100 atoms (starting temperature 4300 to 4500 K) at 94 to 99 K/ps, with its pressure corrected to DFT's, to 45% of their starting temperature, and then to 300 K in a few ps. VASP, in r²SCAN+rVV10 without spin, then relaxed each glass's atoms and volume at 0 K. Springs kept the hot anions from pairing. So fast a quench leaves more disorder than a real glass has, and the composition may really crystallise or unmix.", "cell": "Number 2 of 6. One cell's values scatter about the glass's.", "atoms_in_the_cell": {"Hf": 21, "La": 18, "N": 20, "O": 39}, "structure": {"method": "A learned potential's quench, last relaxed in r²SCAN+rVV10 by our DFT code.", "cubic_cell_side_angstrom": 11.643, "positions_angstrom": {"Hf": [[6.12, 5.19, 3.86], [3.16, 4.38, 9.23], [4.21, 4.09, 0.62], [2.95, 10.71, 10.16], [9.52, 6.46, 5.65], [6.52, 6.11, 9.07], [3.83, 6.7, 6.43], [8.55, 1.03, 3.78], [0.62, 9.45, 1.11], [5.64, 0.51, 10.77], [6.18, 3.26, 9.74], [11.09, 6.66, 3.03], [9.62, 7.53, 8.91], [0.95, 2.54, 10.55], [9.1, 9.46, 2.98], [4.07, 10.76, 5.04], [5.05, 1.84, 3.85], [7.06, 2.64, 1.33], [4.14, 7.27, 11.09], [8.72, 1.3, 10.81], [8.85, 9.88, 11.49]], "La": [[3.36, 7.45, 2.79], [5.74, 9.32, 8.7], [1.05, 5.71, 0.16], [2.44, 0.85, 1.72], [2.0, 3.95, 3.73], [1.67, 7.92, 8.64], [6.32, 0.67, 7.37], [5.65, 10.26, 1.93], [9.63, 4.3, 9.57], [9.11, 10.23, 6.32], [0.56, 4.6, 6.91], [8.0, 3.55, 6.15], [10.53, 3.38, 1.95], [11.28, 11.1, 9.36], [0.78, 9.58, 5.02], [2.68, 1.43, 7.3], [7.58, 6.51, 0.89], [6.51, 8.23, 5.0]], "N": [[6.72, 1.33, 2.89], [4.19, 0.09, 3.24], [1.5, 3.17, 8.71], [7.08, 1.44, 9.48], [3.58, 8.78, 9.67], [5.49, 2.39, 0.07], [11.45, 5.95, 4.94], [9.7, 9.27, 9.78], [8.37, 6.4, 9.98], [11.24, 3.85, 11.32], [7.2, 4.35, 8.36], [9.74, 8.07, 4.21], [2.56, 3.59, 11.26], [7.23, 11.18, 11.52], [0.92, 7.72, 2.05], [7.72, 5.7, 4.99], [5.12, 5.11, 10.4], [2.72, 5.6, 7.56], [4.64, 11.43, 9.1], [3.5, 5.91, 1.12]], "O": [[5.98, 3.43, 4.89], [11.33, 6.52, 9.06], [8.85, 7.82, 7.03], [0.92, 2.36, 2.59], [7.87, 8.78, 1.38], [4.28, 5.88, 4.66], [0.53, 5.04, 2.38], [10.02, 11.46, 11.32], [2.24, 11.11, 5.64], [3.96, 3.04, 2.58], [1.34, 10.56, 2.52], [4.46, 2.92, 8.6], [9.79, 4.89, 7.03], [9.23, 2.82, 4.0], [8.89, 1.7, 1.32], [1.15, 9.49, 10.8], [6.04, 7.66, 10.52], [6.57, 4.46, 1.99], [9.62, 5.89, 1.85], [8.04, 3.34, 11.16], [9.9, 11.09, 3.89], [8.12, 0.93, 5.72], [4.19, 8.59, 1.0], [7.67, 10.56, 7.9], [1.81, 11.27, 8.59], [11.27, 9.89, 6.97], [2.53, 6.3, 10.12], [1.71, 2.96, 5.75], [5.57, 7.1, 7.43], [1.42, 0.63, 11.12], [4.6, 1.04, 5.74], [2.54, 8.17, 6.17], [5.47, 10.03, 6.34], [10.19, 1.74, 9.49], [6.16, 7.03, 2.96], [7.39, 10.04, 3.87], [10.31, 9.48, 1.33], [4.57, 9.08, 3.98], [4.06, 11.31, 0.2]]}}, "density": {"method": "The volume that VASP's r²SCAN+rVV10 gave after the learned potential's quench.", "known_error": "It was 4% from the measured density (root mean square) in 45 oxide glasses and dense films.", "g_per_cm3": 7.53}, "thermal_conductivity": {"method": "Calculated by the harmonic theory of Allen and Feldman, in r²SCAN+rVV10 without spin, by our plane-wave PAW DFT code. That relaxed the cell's atoms again at its volume, to 0.003 eV/Å, and found its force constants by perturbation theory, at 500 eV and Γ. They were interpolated to 4×4×4 wavevectors, with the long-ranged forces of the Born charges. A mode's diffusivity sums its couplings to the others by the heat flux, and we gave that sum's delta function a Gaussian's standard deviation of 0.91 meV, which is four spacings of the lower half of the modes. The modes have Bose–Einstein statistics, and the structure is frozen at every temperature. Anharmonicity, the long free paths of sound waves, any electrons' heat and a film's interfaces are left out.", "known_error": "It usually reads low, and it failed its check on films. For about 55 bulk oxide glasses at room temperature, it gave a median 0.8 of the measured value, and 0.65 to 1.1 for eight in ten. About a quarter of those were measured as diffusivities, which we multiplied by our own heat capacities. For 19 oxide and nitride films the median was 0.8 too, but that range was 0.5 to 1.6, and it predicted the changes between one laboratory's films no better than assuming none. In–Zn and In–Ga–Zn oxides read 0.45 to 0.75, and no oxide of Hf or Zr could be checked. Other temperatures are nearly unchecked, and the cold values can be much lower still, as Si₃N₄'s was at 100 K.", "at_300_k_w_per_m_k": 0.664, "along_x_y_and_z_at_300_k_w_per_m_k": [0.64, 0.711, 0.642], "by_temperature_w_per_m_k": {"100 K": 0.384, "150 K": 0.493, "200 K": 0.571, "250 K": 0.626, "300 K": 0.664, "400 K": 0.711, "500 K": 0.736, "600 K": 0.751}}, "dielectric_response": {"method": "Perturbation theory in r²SCAN+rVV10 by our DFT code, on a shifted 2×2×2 mesh, with the ions' part from the harmonic modes at Γ. One soft mode can dominate that part in a cell.", "known_error": "These weren't themselves checked against measurements. In 356 oxide cells both constants were a median 2% above those of a method in VASP, whose static constant erred by about 25% against measured oxides. That one was 1.6 to 1.8 times too high for five of nine films with much La or Zr, and only 0.4 to 0.6 of the four highest measured constants, those of Nb₂O₅, SrTa₂O₆, LaLuO₃ and a bismuth borate.", "electronic_dielectric_constant": 4.94, "static_dielectric_constant": 20.7, "mean_born_charges_e": {"Hf": 4.22, "La": 4.17, "N": -3.13, "O": -2.59}}, "run_times": ["r²SCAN+rVV10 relaxation, perturbation theory with a field and Allen–Feldman sums in our DFT code (98 atoms): 1,010 s on 16 vCPUs (AMD EPYC)."]}